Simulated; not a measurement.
{"formula": "Sr4Al6O12S", "space_group": "I-43m", "property": "lattice thermal conductivity", "of": {"temperature_K": 300}, "method": {"name": "the phonons' Boltzmann equation with three-phonon, four-phonon and isotope scattering, and wave-like tunnelling between branches, on forces from r²SCAN", "program": "The DFT code, phono3py 4.13 and FourPhonon 1.3, with our own scripts for the force constants", "known_error": "In our test of r²SCAN near 300 K on 44 crystals that are bonded in three dimensions, it lay typically 13% above single crystals' measured values and 50% above polycrystals', and one in ten was off by a factor of 2."}, "notes": ["The crystal is taken as perfectly ordered, and any mixing of its elements on one kind of site, as in a solid solution, would usually lower the conductivity, and greatly if their masses differ widely.", "The conductivity is a mean over directions, for the perfect lattice as it is at 0 K, whether or not that survives to this temperature.", "The force constants were fitted to the forces in 48 randomly displaced supercells, with Born charges found by perturbation theory with r²SCAN.", "The strongest bonds set the cubic forces' share, which says little of a loosely held atom.", "The carriers' medians are weighted by the heat that each mode carries, and that of the free path needn't be the product of the other two. These medians follow whichever modes still carry the heat, so more scattering can raise them.", "Branches are counted from the lowest at each wavevector.", "The phonons' mesh has 343 wavevectors, and a listed mode's share of the heat is that of all its equivalent wavevectors together. The modes nearest Γ also stand for the longer waves that the mesh misses, so their shares, and those of the lowest frequencies, depend on the mesh. The four-phonon rates are sampled at random, so the lifetime and share of a mode that is scattered mostly that way can be far off.", "Tunnelling between branches is in the conductivity, and is left out of the shares of the heat and of the medians.", "The grains' walls are taken to scatter every phonon.", "Wavevectors q are in the reciprocal axes of the conventional cell.", "The remaining notes are on the crystal's structure and ground state.", "The gap in r²SCAN is typically 20 to 30% too narrow, by our tests."], "values": {"conductivity_W_per_m_K": 1.9, "isotopically_pure_conductivity_W_per_m_K": 1.9, "conductivity_in_100_nm_grains_W_per_m_K": 1.6, "frequency_below_which_heat_is_carried_in_100_nm_grains_cm-1": {"50%": 118, "90%": 504}, "percent_of_heat_by_the_lowest_three_branches_in_100_nm_grains": 27, "lattice_thermal_diffusivity_mm2_per_s": 1.1, "isochoric_heat_capacity_MJ_per_m3_K": 1.72, "heat_carriers": {"median_free_path_nm": 2.7, "median_speed_km_per_s": 2.4, "median_lifetime_ps": 1.3, "percent_of_heat_capacity_that_carries_half_the_heat": 6.0}, "frequency_below_which_heat_is_carried_cm-1": {"50%": 91, "90%": 463}, "percent_of_heat_by_frequency_cm-1": {"0 to 100": 52, "100 to 200": 11, "200 to 300": 10, "300 to 400": 13, "400 to 500": 5, "500 to 600": 7, "over 600": 2}, "percent_of_heat_by_branch": {"1": 20, "2": 13, "3": 3, "4": 4, "5": 4, "6": 4, "7 to 69": 52}, "modes_that_carry_the_most_heat": [{"branch": 1, "at": "q = (1/7, 1/7, 0)", "equivalent_wavevectors": 12, "frequency_cm-1": 21, "speed_km_per_s": 2.8, "lifetime_ps": 38, "percent_of_heat": 14.4}, {"branch": 2, "at": "q = (1/7, 1/7, 0)", "equivalent_wavevectors": 12, "frequency_cm-1": 26, "speed_km_per_s": 3.2, "lifetime_ps": 18, "percent_of_heat": 9.4}, {"branch": 1, "at": "q = (2/7, 1/7, 1/7)", "equivalent_wavevectors": 24, "frequency_cm-1": 36, "speed_km_per_s": 2.2, "lifetime_ps": 6.4, "percent_of_heat": 2.3}, {"branch": 6, "at": "q = (2/7, 0, 0)", "equivalent_wavevectors": 6, "frequency_cm-1": 63, "speed_km_per_s": 5.4, "lifetime_ps": 2.6, "percent_of_heat": 1.5}, {"branch": 2, "at": "q = (2/7, 1/7, 1/7)", "equivalent_wavevectors": 24, "frequency_cm-1": 38, "speed_km_per_s": 2.3, "lifetime_ps": 3.0, "percent_of_heat": 1.1}, {"branch": 1, "at": "q = (2/7, 2/7, 0)", "equivalent_wavevectors": 12, "frequency_cm-1": 39, "speed_km_per_s": 2.2, "lifetime_ps": 5.7, "percent_of_heat": 0.9}, {"branch": 2, "at": "q = (2/7, 0, 0)", "equivalent_wavevectors": 6, "frequency_cm-1": 35, "speed_km_per_s": 3.0, "lifetime_ps": 4.8, "percent_of_heat": 0.9}, {"branch": 1, "at": "q = (2/7, 0, 0)", "equivalent_wavevectors": 6, "frequency_cm-1": 35, "speed_km_per_s": 3.0, "lifetime_ps": 4.8, "percent_of_heat": 0.9}], "heat_capacity_weighted_anharmonic_linewidth_percent_of_frequency": 3.9, "cubic_forces_at_classical_thermal_displacements_percent_of_harmonic": 15, "four_phonon_percent_of_heat_carrying_phonons_scattering": 21, "tunnelling_percent_of_conductivity": 29}, "structure": {"cell": {"a": 9.273}, "sites": [["Sr", "8c", 0.1848, 0.1848, 0.1848], ["Al", "12d", 0.25, 0.5, 0], ["O", "24g", 0.1521, 0.1521, 0.4474], ["S", "2a", 0, 0, 0]], "relaxed_in": "r²SCAN", "starting_structure": "a calculated one from the Materials Project"}, "ground_state": {"method": "r²SCAN", "program": "dft", "energy_above_hull_meV_per_atom": 9, "magnetic_order": "none"}, "notes_on_the_results": {"notes": ["The conductivity would be 29% higher without four-phonon scattering, and unchanged in the relaxation-time approximation.", "Our own correction for the longest sound waves, which phono3py's mesh samples poorly, gives 8% of the conductivity.", "Tunnelling isn't calculated again for the mean values without four-phonon scattering, with one isotope of each element and in grains, but is held at 0.53 W/(m K).", "By the fitted force constants, the lowest optical mode at Γ is 42 cm⁻¹, with 58% of its kinetic energy on Sr and 33% on O; and the lowest mode of the waves that double the cell, at N, is 39 cm⁻¹, with 56% of its kinetic energy on Sr, 23% on O and 12% on S. Under 40 cm⁻¹ the fit can be off by tens of cm⁻¹, and can hide a weak instability.", "A separate calculation of its harmonic spectrum, by frozen waves, found no imaginary mode at its own wavevectors."]}, "run_times": {"this_property": ["Drawing of randomly displaced supercells: 2 s on 4 vCPUs (AMD EPYC).", "r²SCAN single point, 48 runs: from 8 s (69 atoms, 4 k-points) to 46 s (115 atoms, 2×2×2 k-mesh) on 16 vCPUs (AMD EPYC), summing to 11 min.", "r²SCAN single point, 4 runs: from 16 s to 18 s (both of those: 69 atoms, 2 k-points) on 4 vCPUs (AMD EPYC), summing to 69 s.", "r²SCAN DFPT permittivity and Born charges with their ground state (23 atoms, 3×3×3 k-mesh, further k-points of its own for the field's response): 18 s on 16 vCPUs (AMD EPYC).", "phono3py and FourPhonon, phonon Boltzmann transport with three-phonon scattering and randomly sampled four-phonon processes, after a fit of force constants to given forces (23 atoms, 343 three-phonon q-points): 4.6 min on 16 vCPUs (Intel Xeon).", "Together these used 4.3 vCPU-hours."]}}